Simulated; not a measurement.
{"formula": "La2Rh4Sb3As", "space_group": "P-4m2", "property": "Mössbauer parameters", "of": {"nucleus": "121Sb"}, "method": {"name": "r²SCAN", "program": "dft", "known_error": "In our tests its isomer shifts missed 16 measured ones by 0.5 mm/s on average, and its quadrupole couplings missed 83 measured ones of various elements, three of them Sb's, by 10% in the median."}, "notes": ["The parameters are for atoms at rest. Velocities are for the γ ray of 37.13 keV. The coupling is eQVzz, for the ground level's tabulated quadrupole moment Q of −543 mb (Stone, IAEA, INDC(NDS)-0833, 2021). A site's number counts its element's sites in the structure's order.", "The hyperfine field rests on the calculated magnetic order, leaves out its orbital and dipolar parts, and isn't given as a value. At Sb in Pd₂MnSb it was 15% too large (Phys. Rev. C 13, OSTI 7362589).", "The isomer shift is against InSb, from the density at the nucleus by a straight line that is fitted to the measured shifts of 16 sites. In our tests that line put InSb itself at +0.47 mm/s, and not at zero. How well it ranks similar crystals hasn't been tested.", "Spin–orbit coupling is left out, which can move the gradients at and beside Sb. In our tests it moved some heavy elements' by next to nothing, and Bi's in Bi₂Se₃ by over half.", "The gradients are those of the magnetic state, whose order, uneven filling of the orbitals or slight distortion can give a site a gradient or an asymmetry that the structure's symmetry forbids.", "The remaining notes are on the crystal's structure and ground state.", "The magnetic orders were compared without spin–orbit coupling, which is strong on Rh, and can change which is lowest."], "caution": "The crystal's structure or ground state is in some doubt; see the notes after the results.", "values": {"sites": {"Sb1": {"isomer_shift_mm_per_s": 1.45, "quadrupole_coupling_mm_per_s": 6.04, "Vzz_1e21_V_per_m2": -13.8, "asymmetry": 0, "Vzz_axis": "along c", "contact_hyperfine_field_T": null}, "Sb2": {"isomer_shift_mm_per_s": 2.09, "quadrupole_coupling_mm_per_s": 0.84, "Vzz_1e21_V_per_m2": -1.93, "asymmetry": 0.21, "Vzz_axis": "along c (towards a neighbouring Rh)", "contact_hyperfine_field_T": null}}, "mean_isomer_shift_mm_per_s": 1.88}, "structure": {"cell": {"a": 4.523, "c": 10.303}, "sites": [["La", "2g", 0, 0.5, 0.2572], ["Rh", "1a", 0, 0, 0], ["Rh", "1b", 0.5, 0.5, 0], ["Rh", "2g", 0, 0.5, 0.6132], ["Sb", "1c", 0.5, 0.5, 0.5], ["Sb", "2g", 0, 0.5, 0.8657], ["As", "1d", 0, 0, 0.5]], "relaxed_in": "r²SCAN", "starting_structure": "a calculated one from the Alexandria database"}, "ground_state": {"method": "r²SCAN", "program": "dft", "energy_above_hull_meV_per_atom": 25, "magnetic_order": "antiferromagnetic", "kind_of_order_is_decided_in_this_method": false}, "notes_on_the_results": {"notes": ["At Sb1 the calculation gives a contact hyperfine field of zero.", "At Sb2 the calculation gives a contact hyperfine field of size 4.7 T.", "By Löwdin's projections, Sb1's valence shell holds 1.49 s and 3.32 p electrons, of which the p orbital along the axis of Vzz holds 1.23 electrons, and the two across it 1.05 each on average; Sb2's valence shell holds 1.50 s and 3.45 p electrons, of which the p orbital along the axis of Vzz holds 1.14 electrons, and the two across it 1.15 each on average. These counts move charge from anions to cations, so they compare only between sites with like neighbours, and to about 0.03 electron. In our tests an imbalance of under 0.2 electron followed the gradient poorly. In a few test crystals an s electron was worth about −19 mm/s of shift, and a p electron +1.", "The remaining notes are on the crystal's structure and ground state.", "The magnetic order is undecided, since the lowest states are too close to rank with confidence. DFT often gives a metal weak moments that the real one lacks, so this one's may not be real."]}, "run_times": {"this_property": ["r²SCAN single point with electric field gradients, 2 runs (20 atoms, spin-polarised): 59 s (256 k-points) and 1.8 min (484 k-points) on 16 vCPUs (AMD EPYC).", "r²SCAN single point (20 atoms, 256 k-points, spin-polarised): 84 s on 16 vCPUs (AMD EPYC).", "Together these used 67 vCPU-minutes."]}}